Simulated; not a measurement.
{"formula": "Rh5Ir", "space_group": "Amm2", "property": "plasma frequency and Fermi velocity", "method": {"name": "r²SCAN", "program": "The DFT code and BoltzTraP2 26.3.1", "known_error": "In our tests on 28 metals, its plasma frequencies missed the measured ones by 13% in the median and were mostly too high, most of all in the magnets Fe and FeSn, at 1.7 and 2.6 times the measured."}, "notes": ["BoltzTraP2 interpolated the bands from 2810 irreducible k-points. The sums over the Fermi surface are at 300 K, without spin–orbit coupling. The plasma frequency is Drude's, unscreened. All electrons are taken to have one mean free path λ, which isn't calculated. Correlations that make electrons heavier are left out."], "caution": "The crystal's structure or ground state is in some doubt; see the notes after the results.", "structure": {"cell": {"a": 4.362, "b": 2.707, "c": 14.065}, "sites": [["Rh", "2a", 0, 0, 0], ["Rh", "2a", 0, 0, 0.3326], ["Rh", "2a", 0, 0, 0.6651], ["Rh", "2b", 0.5, 0, 0.111], ["Rh", "2b", 0.5, 0, 0.4428], ["Ir", "2b", 0.5, 0, 0.777]], "relaxed_in": "r²SCAN", "starting_structure": "a calculated one from the Alexandria database"}, "values": {"plasma_frequency_eV": 7.13, "rms_fermi_velocity_1e5_m_per_s": 4.27, "resistivity_times_mean_free_path_1e-16_ohm_m2": 4.44, "lowest_plasma_frequency_eV": 6.33, "highest_plasma_frequency_eV": 7.91, "resistivity_times_mean_free_path_along_best_axis_1e-16_ohm_m2": 3.42, "resistivity_times_mean_free_path_along_worst_axis_1e-16_ohm_m2": 6.1}, "ground_state": {"method": "r²SCAN", "program": "dft", "energy_above_hull_meV_per_atom": 54, "magnetic_order": "none"}, "notes_on_the_results": {"notes": ["The plasma frequency is 7.91 eV along a, 7.08 along b and 6.33 along c, with a root mean square of 7.13. On their own k-mesh, these sums have 1.48 states per eV and atom at the Fermi level.", "The resistivity times λ is 3.42 × 10⁻¹⁶ Ω m² along a, 4.54 along b and 6.10 along c, with a harmonic mean of 4.44.", "The remaining notes are on the crystal's structure and ground state.", "Another structure of this formula, one from Alexandria in space group Cmmm, lies 50 meV per atom below the crystal."]}, "run_times": {"this_property": ["r²SCAN single point with band energies, 4 runs (6 atoms, 560 k-points): from 54 s (bands at 170 k-points) to 64 s (bands at 320 k-points) on 4 vCPUs (Intel Xeon), summing to 3.8 min.", "r²SCAN single point with band energies, 5 runs (6 atoms, 560 k-points): from 23 s (bands at 399 k-points) to 31 s (bands at 1,065 k-points) on 16 vCPUs, summing to 2.1 min.", "BoltzTraP2, band interpolation and Boltzmann transport, 4 runs (6 atoms, 13 bands): from 6 s (170 irreducible k-points) to 56 s (2,810 irreducible k-points) on 4 vCPUs (AMD EPYC), summing to 83 s.", "Together these used 54 vCPU-minutes."]}}